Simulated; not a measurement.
{"formula": "LiMg(NH3)2(BH4)3", "space_group": "P6_3/m", "property": "surface energy and band edges", "of": {"face": "(0 0 0 1)", "terminations": ["3 H, with N at 0.39 Å, Li at 0.55 Å and 3 H at 1.50 Å beneath it as cut", "3 H, with N at 0.39 Å and 3 H at 1.50 Å beneath it as cut"]}, "method": {"name": "r²SCAN on a slab", "program": "dft"}, "notes": ["The cut isn't flat, but goes round some atoms.", "The cut breaks 5.7 Li–H (1.98 Å) bonds per nm², for the two new faces together.", "The slab's two sides differ, so its energy and stress are their means, and any pair of numbers is in the order of the terminations.", "The slab is bare and stoichiometric. A learned potential (PET-OMat) chose its cut.", "The remaining notes are on the crystal's structure and ground state.", "The gap in r²SCAN is typically 20 to 30% too narrow, by our tests."], "caution": "Some of these results are doubtful; see the notes after them.", "values": {"mean_surface_energy_J_per_m2": null, "ionisation_energy_eV": null, "electron_affinity_eV": null}, "structure": {"cell": {"a": 7.778, "c": 7.845}, "sites": [["Li", "2b", 0, 0, 0], ["Mg", "2c", "1/3", "2/3", 0.25], ["B", "6h", 0.0567, 0.3061, 0.25], ["N", "4f", "1/3", "2/3", 0.5205], ["H", "6h", 0.0313, 0.4496, 0.25], ["H", "6h", 0.1247, 0.7674, 0.25], ["H", "12i", 0.0221, 0.7881, 0.6216], ["H", "12i", 0.227, 0.6921, 0.5698]], "relaxed_in": "r²SCAN", "starting_structure": "a calculated one from the Open Quantum Materials Database", "slab": {"atoms": 150, "thickness_A": 23.5, "surface_cell": {"a": 7.78, "b": 7.78, "gamma": 120.0}}}, "ground_state": {"method": "r²SCAN", "program": "dft", "energy_above_hull_meV_per_atom": 0, "magnetic_order": "none"}, "notes_on_the_results": {"notes": ["As cut, the slab has an electric field inside, from a polar cut or from charge that passes between its sides, and it wasn't relaxed. Another termination of this face needn't have one. Such a field tilts a slab's levels, and makes its energy depend on its thickness. So its figures are unreliable, and none is given as a value.", "The remaining notes are on the crystal's structure and ground state.", "The crystal's relaxation began in space group P6_3 with 50 atoms in the primitive cell, and ended within 0.03 Å of the higher symmetry of space group P6_3/m."], "on_the_method": {"known_error": "None applies, since it gives no value."}}, "run_times": {"this_property": ["The learned potential PET-OMat, first guess at the structure, which DFT may not use (50 atoms): 19 s on 4 vCPUs (AMD EPYC).", "The learned potential PET-OMat, screening and relaxations of candidate slabs, 7 runs: from 7 s (at most 128 atoms) to 19 min (at most 200 atoms, 5 faces) on 16 vCPUs (AMD EPYC), summing to 53 min.", "r²SCAN relaxation in a fixed cell, 4 runs (cell with vacuum): from 45 s (100 atoms, 9 k-points, 8 steps) to 3.4 min (300 atoms, 6 k-points, 10 steps) on 16 vCPUs (AMD EPYC), summing to 8.1 min.", "r²SCAN single point, 20 runs: from 9 s (50 atoms, 28 k-points) to 4.9 min (250 atoms, 25 k-points, cell with vacuum) on 16 vCPUs (AMD EPYC), summing to 21 min.", "r²SCAN single point, 4 runs (50 atoms): from 14 s (36 k-points) to 37 s (48 k-points) on 4 vCPUs (AMD EPYC), summing to 1.7 min.", "r²SCAN single point with band energies, 2 runs (cell with vacuum): 42 s (150 atoms, 9 k-points, bands at 16 k-points) and 3.4 min (300 atoms, 6 k-points, bands at 17 k-points) on 16 vCPUs (AMD EPYC).", "r²SCAN single point with band energies (50 atoms, 3×3×3 k-mesh, bands at 1 k-point): 11 s on 4 vCPUs (AMD EPYC).", "HSE06 single point, 2 runs: 21 s (50 atoms, 3×3×3 k-mesh) and 45 s (100 atoms, 4 k-points, cell with vacuum) on 16 vCPUs (AMD EPYC).", "Together these used 23 vCPU-hours.", "These runs were for 8 cuts of its faces together."]}}